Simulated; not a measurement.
{"formula": "HgCdS2", "space_group": "Pna2_1", "property": "point defect", "of": {"defect": "S on Cd's site"}, "method": {"name": "HSE06 supercell at one k-point, with the atoms held where r²SCAN+rVV10 left them after a search in PBEsol, and corrected for its size", "program": "VASP 6.6.1, with our DFT code for the band gap and the permittivities, and pydefect 0.10.1 for the correction"}, "notes": ["Charges from +4 to 0 were calculated, in a supercell of 48 atoms whose images lie 9.9 Å apart. There, at one mean-value k-point, away from Γ, VASP relaxed 19 defect structures with PBEsol, and then, with r²SCAN+rVV10, the best at each charge that the defect held. A relaxation stops, often at its first step in the second functional, once it is predicted to gain under 4 meV more in the first or 8 meV in the second, and that gain is counted. One that runs out of steps may have up to 50 meV left. The size correction (after Kumagai and Oba) uses a static permittivity of 12.5 to 13.8 by axis.", "Only the nearest neighbours are listed, so longer bonds may be left out.", "The remaining notes are on the crystal's structure and ground state.", "Without spin–orbit coupling, a narrow gap in r²SCAN+rVV10 of a compound of Sb, Te, Hg or Tl can be too wide as well as too narrow."], "caution": "Some of these results are doubtful; see the notes after them.", "values": {"host_band_gap_eV": 1.32, "stable_charges": [3, 2, 1, 0], "further_charges_may_be_stable": true, "transition_levels": [{"charges": "+3/+2", "above_valence_band_eV": 0.09, "below_conduction_band_eV": 1.23}, {"charges": "+2/+1", "above_valence_band_eV": 0.28, "below_conduction_band_eV": 1.05}, {"charges": "+1/0", "above_valence_band_eV": 0.67, "below_conduction_band_eV": 0.66}]}, "structure": {"cell": {"a": 7.2, "b": 8.304, "c": 6.777}, "sites": [["Hg", "4a", 0.0834, 0.1245, 0], ["Cd", "4a", 0.0838, 0.6245, 0.0002], ["S", "4a", 0.0821, 0.6237, 0.6261], ["S", "4a", 0.0844, 0.1269, 0.6224]], "relaxed_in": "r²SCAN+rVV10", "starting_structure": "a calculated one from the Alexandria database"}, "ground_state": {"method": "r²SCAN+rVV10", "program": "our DFT code", "energy_above_hull_meV_per_atom": 25, "magnetic_order": "none"}, "notes_on_the_results": {"notes": ["VASP then ran HSE06 on four of the defect's structures and on the perfect cell, with the atoms held. Those are the states that were stable in r²SCAN or might become so, and the hybrid hasn't tested any other charge. The valence-band top is the perfect cell's highest level, moved by r²SCAN's step from its k-point to the true top, and the gap of 1.3 eV is HSE06's by our DFT code. These values leave out spin–orbit coupling, which narrows the ground state's gap by 0.03 eV.", "As the Fermi level rises through the gap, the defect's charge goes from +3 to +2, then +1, then 0. (+3/+2) lies 0.09 eV above the valence-band top and 1.23 eV below the conduction-band bottom. (+2/+1) lies 0.28 eV above the valence-band top and 1.05 eV below the conduction-band bottom. (+1/0) lies 0.67 eV above the valence-band top and 0.66 eV below the conduction-band bottom. No negative state was found to be stable in the gap.", "Counting from the valence-band top, the study from r²SCAN+rVV10's energies, in the same gap, has (+2/+1) at 0.36 eV; (+1/0) at 0.67 eV.", "At a charge of +3, with one unpaired electron and 55% of the atoms' spin on one S, it has 3 S at 2.01 to 2.10 Å, where Cd had 4 S at 2.53 Å (of which 1 S is now 2.82 Å away). At a charge of +2, it has 3 S at 1.99 to 2.72 Å, where Cd had 4 S at 2.53 Å (of which 1 S is now 2.74 Å away), and lies 0.4 Å off the site. At a charge of +1, with one unpaired electron and 44% of the atoms' spin on one S, it has 2 S at 2.01 to 2.06 Å, where Cd had 4 S at 2.53 Å (of which 2 S are now 2.94 Å away), and lies 0.7 Å off the site. At a charge of 0, it has 2 S at 2.04 to 2.10 Å, where Cd had 4 S at 2.53 Å (of which 2 S are now 2.98 to 3.17 Å away), and lies 0.9 Å off the site.", "No run was made at a negative charge, since the search stops where PBEsol shows no level of the defect's own for more electrons, so such a state isn't ruled out. That near the valence-band top, and at so high a charge, (+3/+2) and (+2/+1) may not lie in the gap at all, given the error of the correction for the cell's size.", "The charge +2 is stable by only 0.10 eV, which is within this method's error, so it may not be stable at all."], "on_the_method": {"known_error": "This sort of defect wasn't checked systematically, but donors' levels deeper than 0.1 eV were 0.3 eV from measured ones on average, and anion vacancies' 0.5 eV."}}, "run_times": {"this_property": ["Our DFT code, r²SCAN single point, 2 runs (16 atoms): 27 s (36 k-points) and 38 s (96 k-points) on 4 vCPUs (AMD EPYC).", "Our DFT code, r²SCAN single point with band energies (16 atoms, 72 k-points, bands at 93 k-points): 34 s on 16 vCPUs (AMD EPYC).", "Our DFT code, r²SCAN single point with band energies (16 atoms, 72 k-points, bands at 4 k-points): 43 s on 4 vCPUs (AMD EPYC).", "Our DFT code, HSE06 single point (16 atoms, 54 k-points): 2.0 min on 32 vCPUs (AMD EPYC).", "Our DFT code, r²SCAN single point with band energies (16 atoms, 54 k-points, bands at 4 k-points): 18 s on 4 vCPUs (AMD EPYC).", "Our DFT code, r²SCAN DFPT Γ-point phonons, permittivity and Born charges with their ground state (16 atoms, 96 k-points, further k-points of its own for the field's response): 5.4 min on 16 vCPUs (AMD EPYC).", "pydefect, finite-size charge corrections, 21 runs: 2 to 3 s each on 4 vCPUs (AMD EPYC), summing to 51 s.", "Its runs, timed or not, include those on the perfect crystal, and the semilocal search for the defect's structures."]}}